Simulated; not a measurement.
{"formula": "Cs2PbZnBr6", "space_group": "Fm-3m", "property": "relaxed structure and formation energy", "method": {"name": "r²SCAN+rVV10", "program": "dft"}, "notes": ["A learned potential took the relaxation's first steps, and DFT finished it. No distortion of lower symmetry was looked for, except any that an order of spins or orbitals brings, so the crystal may be unstable against one.", "The values with spin–orbit coupling rest on a further run, with no atom moved. All the others leave it out. In our tests on four compounds of Pb, formation energies lay 0.12 eV per atom below measured enthalpies on average without the coupling, and 0.03 below with it.", "The hull is built from a list of measured and predicted phases of these elements, in the same method. Most of those were relaxed by a learned potential and then loosely by DFT, which in a few left the potential's cell as it was.", "Without spin–orbit coupling, which lowers free atoms of Tl, Pb, Bi and Po, the cohesive energy is too high.", "The formation energy is relative to bcc Cs, fcc Pb, hcp Zn and solid Br₂.", "Our list of phases has no other structure of this formula, so none was compared.", "Without spin–orbit coupling, the gap in r²SCAN+rVV10 of a halide of Tl or Pb is typically about 10% too narrow.", "With spin–orbit coupling a gap in r²SCAN+rVV10 is usually too narrow, so it needn't be nearer the real one than the gap without."], "values": {"formation_energy_eV_per_atom": -1.449, "energy_above_hull_meV_per_atom": 48, "cohesive_energy_eV_per_atom": 2.97, "band_gap_eV": 2.15, "gap_is_direct": false, "least_direct_gap_eV": 2.95, "density_g_per_cm3": 4.94, "volume_Å3_per_atom": 34.21, "magnetic_order": "none", "formation_energy_with_spin_orbit_eV_per_atom": -1.42, "band_gap_with_spin_orbit_eV": 1.95, "least_direct_gap_with_spin_orbit_eV": 2.71, "dimensions_of_bonding": 3, "is_polar": false, "nearest_neighbours_Å": {"Zn–Br": 2.6, "Pb–Br": 2.95, "Cs–Br": 3.93}, "neighbours": {"Cs": "12 Br at 3.93 Å [CsBr₁₂ cuboctahedron]", "Pb": "6 Br at 2.95 Å [PbBr₆ octahedron]", "Zn": "6 Br at 2.60 Å [ZnBr₆ octahedron]", "Br": "1 Zn at 2.60 Å, 1 Pb at 2.95 Å (Zn–Br–Pb 180°) and 4 Cs at 3.93 Å"}, "lowest_mixture_of_other_formulas": [{"formula": "Cs2ZnBr4", "space_group": "Pnma", "share_of_atoms": 0.525, "formation_energy_eV_per_atom": -1.683, "structure_is_from": "the Materials Project"}, {"formula": "CsPb2Br5", "space_group": "I4/mcm", "share_of_atoms": 0.4, "formation_energy_eV_per_atom": -1.345, "structure_is_from": "the Materials Project"}, {"formula": "ZnBr2", "space_group": "I4_1/acd", "share_of_atoms": 0.075, "formation_energy_eV_per_atom": -1.011, "structure_is_from": "the Materials Project"}], "energy_above_that_mixture_meV_per_atom": 48}, "structure": {"cell": {"a": 11.102}, "sites": [["Cs", "8c", 0.25, 0.25, 0.25], ["Pb", "4a", 0, 0, 0], ["Zn", "4b", 0.5, 0.5, 0.5], ["Br", "24e", 0.2656, 0, 0]], "relaxed_in": "r²SCAN+rVV10", "before_relaxation": {"source": "a calculated one from the Alexandria database", "space_group": "Fm-3m", "cell": {"a": 11.328}, "sites": [["Cs", "8c", 0.25, 0.25, 0.25], ["Pb", "4a", 0, 0, 0], ["Zn", "4b", 0.5, 0.5, 0.5], ["Br", "24e", 0.2654, 0, 0]]}}, "notes_on_the_results": {"notes": ["Through its 6 Br, Pb shares corners with 6 Zn. Through its 6 Br, Zn shares corners with 6 Pb. That count leaves out Cs.", "No moments survive from a start with parallel spins.", "The band gap is indirect, from X to L. The least direct gap lies at a point near k = (0.65, 0.43, 0.42). Here k is in the reciprocal axes of the conventional cell."], "on_the_method": {"known_error": "On compounds with a large volume per atom in our tests, it missed measured formation enthalpies by 0.06 eV per atom and volumes by 1.7% on average. Its competing phases and elements may have used any of our builds. Put on one zero, their energies agreed within 0.13 meV per atom in nine of ten, but about one magnetic run in fifty ended in another state."}}, "run_times": {"relaxation_and_ground_state": ["The learned potential PET-MAD, first guess at the structure, which DFT may not use (10 atoms): 16 s on 4 vCPUs (AMD EPYC).", "r²SCAN+rVV10 single point, 3 runs (10 atoms): from 10 s (3×3×3 k-mesh, spin-polarised) to 12 s (5×5×5 k-mesh) on 4 vCPUs (Intel Xeon), summing to 33 s.", "r²SCAN+rVV10 relaxation (10 atoms, 3×3×3 k-mesh, 5 steps): 13 s on 4 vCPUs (Intel Xeon).", "r²SCAN+rVV10 single point with band energies, 4 runs (10 atoms, 3×3×3 k-mesh): from 7 s (bands at 6 k-points) to 13 s (bands at 15 k-points) on 4 vCPUs (Intel Xeon), summing to 43 s.", "r²SCAN+rVV10+SOC single point with band energies, 2 runs (10 atoms, 16 k-points): 7 s (bands at 9 k-points) and 7 s (with a search for the band edges over many further k-points) on 16 vCPUs (Intel Xeon).", "Together these used 11 vCPU-minutes."]}}